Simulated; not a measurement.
{"formula": "CrTiCl6", "space_group": "C2/c", "property": "magnetic ground state among collinear orders", "method": {"name": "r²SCAN+U+rVV10 (U = 1 eV on Cr and 1.4 eV on Ti)", "program": "dft", "known_error": "On oxides and halides with a U in our tests, it told rightly whether a magnet has a net moment or is an antiferromagnet in 158 of 184, missed measured ordered moments by 0.3 μB on average, and gave an order to 10 of 11 that really have none. Its competing phases and elements may have used any of our builds. Put on one zero, their energies agreed within 0.13 meV per atom in nine of ten, but about one magnetic run in fifty ended in another state."}, "notes": ["The moments are spins alone, and a site's is that within a sphere whose radius is about 0.4 of its atom's shortest bond.", "The crystal's structure is within 0.1 Å of space group P-31c.", "In our tests on five chlorides and bromides, the gap in r²SCAN with a U was up to 1.5 eV too narrow.", "With a U, an order of the d orbitals can distort a crystal far more than it really does."], "caution": "Some of these results are doubtful; see the notes after them.", "values": {"magnetic_order": "antiferromagnetic", "kind_of_order_is_decided_in_this_method": true, "net_moment_μB_per_formula_unit": 0.0, "site_moments_μB": {"Cr": [2.74, -2.74], "Ti": [0.83, -0.83]}, "list_of_orders": [{"order": "spins opposed in none of the Cr–Ti pairs at 3.52 Å, all at 3.54 Å and all of the Cr–Cr pairs at 5.80 Å", "energy_meV_per_magnetic_atom": -2.8}, {"order": "spins opposed in none of the Cr–Ti pairs at 3.52 Å, all at 3.54 Å and half of the Cr–Cr pairs at 5.80 Å", "energy_meV_per_magnetic_atom": -2.8}, {"order": "spins opposed in none of the Cr–Ti pairs at 3.52 Å, all at 3.54 Å and none of the Cr–Cr pairs at 5.80 Å", "energy_meV_per_magnetic_atom": -2.7}, {"order": "parallel spins", "energy_meV_per_magnetic_atom": 0}, {"order": "the ground state's order (spins opposed in half of the Cr–Ti pairs at 3.52 Å, none at 3.54 Å and all of the Cr–Cr pairs at 5.80 Å)", "energy_meV_per_magnetic_atom": 3.3}, {"order": "spins opposed in all of the Cr–Ti pairs at 3.52 Å, all at 3.54 Å and all of the Cr–Cr pairs at 5.80 Å", "energy_meV_per_magnetic_atom": 5.0}, {"order": "Cr opposed to Ti (spins opposed in all of the Cr–Ti pairs at 3.52 Å, all at 3.54 Å and none of the Cr–Cr pairs at 5.80 Å)", "energy_meV_per_magnetic_atom": 5.3}]}, "structure": {"cell": {"a": 6.099, "b": 10.564, "c": 11.6, "beta": 90.2}, "sites": [["Cr", "4e", 0, 0.0022, 0.25], ["Ti", "4e", 0, 0.6677, 0.25], ["Cl", "8f", 0.147, 0.1608, 0.8662], ["Cl", "8f", 0.1703, 0.1539, 0.3679], ["Cl", "8f", 0.1831, 0.4899, 0.8664]], "relaxed_in": "r²SCAN+U+rVV10 (U = 1 eV on Cr and 1.4 eV on Ti)", "starting_structure": "a calculated one, made by putting other elements into a structure from the Materials Project or the Crystallography Open Database and relaxing it with the learned potential PET-OMat"}, "ground_state": {"method": "r²SCAN+U+rVV10", "program": "dft", "energy_above_hull_meV_per_atom": 5}, "notes_on_the_results": {"notes": ["By their coarse meshes of k-points, the list's energies can be several meV off.", "The crystal's relaxation began in space group P-31c with 16 atoms in the primitive cell, and didn't keep that symmetry.", "Spins are parallel out to 3.52 Å, and opposed in all of the Cr–Ti pairs at 3.53 Å. The spins form (011) layers 1.3 Å apart, three up and three down.", "This is the lowest state found from 24 collinear starts. The list's distances and energies, per Cr or Ti atom, are from rougher runs with fewer k-points, on the structure relaxed from parallel spins. With the two compared states relaxed and with the full k-points, this state lies 2.9 meV per Cr or Ti atom below parallel spins. The list leaves out further states, from 0.0 up.", "The electrons with a U may settle in several states, and this is the lowest that a search found in this cell. The orbitals with a U have less symmetry than the starting structure, and the atoms were free to follow."]}}